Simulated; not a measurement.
{"formula": "V12RuSi3", "space_group": "Pmmm", "property": "optical response and colour of a metal", "method": {"name": "r²SCAN", "program": "dft", "known_error": "In our tests on 21 metals, its reflectance near 633 nm missed the measured one by 4 percentage points in the median, but by 19 to 28 in copper, TiN and AuAl₂, and in an earlier test by 38 in VN."}, "notes": ["The spectrum is that of independent particles, without local fields or spin–orbit coupling. The free electrons' damping isn't calculated, but taken as 0.1 eV. The transitions between bands are smeared by 0.1 eV, and their lifetimes, which would smooth peaks and dips, are left out.", "A reflectance is a flat surface's at normal incidence, and the colour is that of its mirror reflection in daylight. They and ε are means over polarisations. The film is free-standing and has that mean ε, and the sunlight is AM1.5G. The sphere is far smaller than the wavelength, and a value for a range is a mean over photon energy.", "The lowest plasmon is taken as the first energy at which ε₁ rises through zero with an ε₂ under 2, or under 5 if that zero is sharp. The strongest peak of energy loss can lie far higher. Over 8 eV ε₁ often grazes zero, so the plasmon can be many eV wide, and another zero could have counted. Its energy hasn't been tested against measurement."], "values": {"unscreened_plasma_energy_of_free_electrons_eV": 2.21, "polarisation_of_plasmon_and_onset": "none, as they are those of the mean ε", "lowest_plasmon_eV": 21.38, "interband_onset_eV": null, "reflectance_percent": {"450 nm": 59, "550 nm": 61, "633 nm": 64, "650 nm": 65}, "permittivity_at_633_nm": {"ε1": -6.4, "ε2": 30}, "interband_ε2": {"0.5 eV": 128, "0.75 eV": 78, "1 eV": 60, "1.25 eV": 55, "1.5 eV": 47, "2 eV": 29, "3 eV": 20, "5 eV": 10}, "plasmonic_quality_−ε1/ε2_at_633_nm": 0.21, "colour_CIELAB": {"L*": 83, "a*": 0, "b*": 3, "C*": 3}, "sunlight_absorbed_by_an_opaque_piece_percent": 34, "daylight_through_a_10_nm_film_percent": 15, "width_of_hyperbolic_range_eV": 0.0, "absorption_of_a_small_sphere_in_water_um2_per_um3": {"400 to 700 nm": 11, "700 to 1350 nm": 3.0}, "mean_interband_ε2_from_800_to_2500_nm": 68}, "structure": {"cell": {"a": 4.693, "b": 4.69, "c": 9.385}, "sites": [["V", "2m", 0, 0.2492, 0], ["V", "2n", 0, 0.2465, 0.5], ["V", "2s", 0.5, 0, 0.121], ["V", "2s", 0.5, 0, 0.3706], ["V", "4x", 0.2504, 0.5, 0.2513], ["Ru", "1f", 0.5, 0.5, 0], ["Si", "1h", 0.5, 0.5, 0.5], ["Si", "2q", 0, 0, 0.252]], "relaxed_in": "r²SCAN", "starting_structure": "a calculated one from the Alexandria database"}, "ground_state": {"method": "r²SCAN", "program": "dft", "energy_above_hull_meV_per_atom": 11, "magnetic_order": "none"}, "notes_on_the_results": {"notes": ["The mean ε₁ first rises through zero at 0.92 eV, but with an ε₂ of 63 that is too damped to count as a plasmon. The lowest zero that is sharp, or has little loss, is the plasmon at 21.38 eV.", "The mean ε₂ of the transitions between bands is already over 1 at 0.3 eV, the lowest energy that is looked at, so no onset is given. A clear window, in which it stays under 1 just above the plasmon, is looked for only where the plasmon lies under 5 eV.", "At 633 nm, depending on the polarisation, it reflects 63% along a, 66% along b and 63% along c, a contrast of 2 points by the unrounded values.", "The absorption of a small sphere of it in water has no strong, clear peak between 0.5 and 5 eV, but rises to 52 μm² per μm³ by 5 eV. The sphere's plasmon needs ε₁ near −3.5 and a small ε₂.", "From 0.87 eV to 1.34 eV, ε₁ is negative for one polarisation and positive for another, and that is the widest of several such stretches. But to count as hyperbolic it has to be larger in size than ε₂ in both, and no such range is 0.05 eV wide. Within that stretch it comes nearest at 1.20 eV, where ε is −8.1 + 54i along a, 0.63 + 55i along b and 10 + 60i along c."]}, "run_times": {"this_property": ["r²SCAN single point with independent-particle optics (16 atoms, 294 k-points, 147-point k-mesh for the optics, 225 bands, k·p interpolation between the k-points): 2.6 min on 4 vCPUs (AMD EPYC)."]}}